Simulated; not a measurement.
{"formula": "TiNiPd3", "space_group": "C2/m", "property": "electric field gradients and quadrupole couplings", "method": {"name": "r²SCAN", "program": "our DFT code", "known_error": "In our tests on 74 crystals, 83 quadrupole couplings of various elements lay typically 10% from the measured ones, and within 25% four times in five, though small ones can be far off."}, "notes": ["The gradients are for atoms at rest. Vzz is the tensor's principal value of largest size. A coupling is the size of eQVzz/h, for the isotope's tabulated quadrupole moment Q (Stone, IAEA, INDC(NDS)-0833, 2021). A site's number counts its element's sites in the structure's order.", "The gradient at Ni is less sure than the known error says. In our repeats of gradients over 0.3 × 10²¹ V/m² that passed our other checks, our DFT code's and VASP's sizes differed by over a quarter at 17 of 48 sites of Ni and 12 of 44 of Ir, against 4% of all others."], "caution": "Some of these results are doubtful; see the notes after them.", "structure": {"cell": {"a": 14.033, "b": 3.716, "c": 5.512, "beta": 102.04}, "sites": [["Ti", "4i", 0.1123, 0, 0.0375], ["Ni", "4i", 0.2971, 0, 0.1446], ["Pd", "4i", 0.1047, 0, 0.561], ["Pd", "4i", 0.3012, 0, 0.6696], ["Pd", "4i", 0.4981, 0, 0.2414]], "relaxed_in": "r²SCAN", "starting_structure": "a calculated one from the Alexandria database"}, "values": {"sites": {"Ti": {"Vzz_1e21_V_per_m2": 1.43, "asymmetry": 0.93, "Vzz_axis": "at 81° to its shortest bond (to Ni)", "isotope": "49Ti", "quadrupole_coupling_size_MHz": 8.53, "highest_NQR_line_MHz": 1.66}, "Ni": {"Vzz_1e21_V_per_m2": 3.11, "asymmetry": 0.5, "isotope": "61Ni", "quadrupole_coupling_size_MHz": 12.2, "highest_NQR_line_MHz": 6.34}, "Pd1": {"Vzz_1e21_V_per_m2": 9.75, "asymmetry": 0.27, "isotope": "105Pd", "quadrupole_coupling_size_MHz": 156, "highest_NQR_line_MHz": 46.0}, "Pd2": {"Vzz_1e21_V_per_m2": -6.43, "asymmetry": 0.36, "isotope": "105Pd", "quadrupole_coupling_size_MHz": 103, "highest_NQR_line_MHz": 30.1}, "Pd3": {"Vzz_1e21_V_per_m2": -5.58, "asymmetry": 0.46, "isotope": "105Pd", "quadrupole_coupling_size_MHz": 89.1, "highest_NQR_line_MHz": 25.7}}}, "ground_state": {"method": "r²SCAN", "program": "our DFT code", "energy_above_hull_meV_per_atom": 97, "magnetic_order": "none"}, "notes_on_the_results": {"notes": ["The gradient at Pd1, Pd2 and Pd3 is what is left of large parts that cancel. In our repeats of gradients over 0.3 × 10²¹ V/m² that passed our other checks, our DFT code's and VASP's sizes differed by over a quarter at 3 of 36 sites of Pd and 12 of 55 of Pt.", "At Ni, Pd1, Pd2 and Pd3, a coarser mesh of k-points may change the gradient by up to a quarter, or by 0.04 × 10²¹ V/m² where it is small.", "Where the asymmetry is near 1, Vzz's sign and axis say little."]}, "run_times": {"this_property": ["Our DFT code, r²SCAN single point with electric field gradients, 2 runs (10 atoms): 44 s (1,500 k-points) and 74 s (3,240 k-points) on 16 vCPUs (Intel Xeon)."]}}